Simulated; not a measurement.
{"formula": "Ca2V2O7", "space_group": "P-1", "property": "elastic stiffness", "method": {"name": "r²SCAN, from the stresses under strains of about 1% with the atoms relaxed, at 0 K", "program": "dft", "known_error": "In our tests of r²SCAN on semiconductors and insulators without moments, the bulk modulus was typically 6% from the measured one (167 crystals), and the shear modulus 4%, mostly too high (57)."}, "notes": ["The constants are the independent ones, in Voigt's notation, with x along a and y in the plane of a and b.", "The first three moduli are a polycrystal's, as Hill's means of Reuss's and Voigt's bounds, and they give the sound speeds and the Debye temperature. The hydrostatic bulk modulus is a single crystal's, in the limit of zero pressure. The minimum conductivity is Cahill's estimate of what vibrations alone would carry in the same solid fully disordered, at high temperature, and isn't the crystal's.", "An elastically stable crystal can still have unstable vibrations.", "The remaining notes are on the crystal's structure and ground state.", "In our tests on thirteen oxides of pentavalent V, the gap in r²SCAN was from 13% narrower than the measured one to 30% wider, and more often wider."], "structure": {"cell": {"a": 6.661, "b": 6.942, "c": 7.023, "alpha": 85.83, "beta": 63.81, "gamma": 82.68}, "sites": [["Ca", "2i", 0.236, 0.448, 0.2374], ["Ca", "2i", 0.244, 0.841, 0.8293], ["V", "2i", 0.2246, 0.9492, 0.3447], ["V", "2i", 0.3021, 0.3335, 0.7337], ["O", "2i", 0.0384, 0.9045, 0.63], ["O", "2i", 0.1402, 0.1809, 0.9214], ["O", "2i", 0.1555, 0.4465, 0.6036], ["O", "2i", 0.2547, 0.7861, 0.1711], ["O", "2i", 0.3643, 0.5061, 0.8603], ["O", "2i", 0.3886, 0.1294, 0.2379], ["O", "2i", 0.4524, 0.8, 0.4364]], "relaxed_in": "r²SCAN", "starting_structure": "a calculated one from the Materials Project"}, "values": {"bulk_modulus_GPa": 75.7, "shear_modulus_GPa": 41.8, "young_modulus_GPa": 106, "poisson_ratio": 0.27, "elastically_stable": true, "elastic_constants_GPa": {"C11": 183, "C12": 44.3, "C13": 60.4, "C22": 152, "C23": 32.1, "C33": 139, "C44": 26.7, "C55": 52.5, "C66": 35.5, "C14": 1.5, "C15": -20.2, "C16": -26.6, "C24": 3.1, "C25": -3.1, "C26": -20.7, "C34": -2.7, "C35": 2.9, "C36": -16.5, "C45": -4.4, "C46": -3.6, "C56": 0.0}, "density_g_per_cm3": 3.38, "hydrostatic_bulk_modulus_GPa": 68.4, "bulk_modulus_bounds_GPa": [68.4, 83.0], "shear_modulus_bounds_GPa": [38.1, 45.4], "universal_anisotropy_index": 1.2, "bulk_over_shear_modulus": 1.81, "young_moduli_along_x_y_z_GPa": [134, 133, 114], "linear_compressibilities_along_x_y_z_per_TPa": [3.81, 5.54, 5.28], "longitudinal_sound_speed_km_per_s": 6.24, "transverse_sound_speed_km_per_s": 3.52, "mean_sound_speed_km_per_s": 3.91, "debye_temperature_K": 493, "minimum_lattice_thermal_conductivity_W_per_m_K": 1.3}, "ground_state": {"method": "r²SCAN", "program": "dft", "energy_above_hull_meV_per_atom": 0, "magnetic_order": "none"}, "run_times": {"this_property": ["r²SCAN relaxation in a fixed cell for the elastic constants, 13 runs (22 atoms, 72 k-points): from 35 s (2 steps) to 2.2 min (8 steps) on 16 vCPUs, summing to 18 min."]}}